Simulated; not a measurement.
{"formula": "AgScP2Se6", "space_group": "P-31c", "property": "surface energy and band edges", "of": {"face": "(0 0 0 1)", "termination": "3 Se, with P at 0.64 Å beneath it as cut"}, "method": {"name": "r²SCAN+rVV10 on a slab, with HSE06 for the band edges that are marked so", "program": "dft", "known_error": "In our tests on ten faces, ionisation energies were on average 0.4 eV off in HSE06 and 0.8 in r²SCAN, and up to 1.1 and 1.7 too low (MgO), and seven faces' affinities 0.3 and 0.4 eV off on average, and up to 0.9 and 1.2; the surface energy is untested."}, "notes": ["Layers, chains or molecules can stay where the learned potential left them, with forces under the limit, so the outer atoms' moves are unsure.", "The cut breaks no bond between nearest neighbours.", "The slab is bare and stoichiometric. A learned potential (PET-OMat) chose its cut and starting positions, from which r²SCAN+rVV10 relaxed it, with its middle held. A reconstruction may have been missed.", "The remaining notes are on the crystal's structure and ground state.", "r²SCAN+rVV10 puts Cu's and Ag's filled d levels too high, so such a compound's gap is typically 0.6 to 1.1 eV too narrow, and can close."], "structure": {"cell": {"a": 6.465, "c": 13.42}, "sites": [["Ag", "2c", "1/3", "2/3", 0.25], ["Sc", "2a", 0, 0, 0.25], ["P", "4f", "1/3", "2/3", 0.6668], ["Se", "12i", 0.0212, 0.3308, 0.6194]], "relaxed_in": "r²SCAN+rVV10", "starting_structure": "a calculated one from the Materials Project", "slab": {"atoms": 40, "thickness_A": 26.8, "surface_cell": {"a": 6.46, "b": 6.47, "gamma": 120.0}}}, "values": {"surface_energy_J_per_m2": 0.14, "cleavage_energy_meV_per_A2": 17.8, "ionisation_energy_eV": 5.85, "electron_affinity_eV": 4.12, "ionisation_energy_hse06_eV": 6.19, "electron_affinity_hse06_eV": 3.8, "gap_at_face_eV": 1.73, "tensile_surface_stress_averaged_over_directions_N_per_m": 0.0, "outer_atoms_move_out_from_slab_middle_A": {"Se": 0.02}}, "ground_state": {"method": "r²SCAN+rVV10", "program": "dft", "energy_above_hull_meV_per_atom": 0, "magnetic_order": "none"}, "run_times": {"this_property": ["The learned potential PET-OMat, first guess at the structure, which DFT may not use (20 atoms): 8 s on 4 vCPUs (AMD EPYC).", "The learned potential PET-OMat, screening and relaxations of candidate slabs, 2 runs: 4.9 min (at most 198 atoms, 1 face) and 7.1 min (at most 128 atoms, 12 faces) on 16 vCPUs (AMD EPYC).", "r²SCAN+rVV10 relaxation in a fixed cell, 2 runs (9 k-points, cell with vacuum): 10 s (20 atoms, 4 steps) and 14 s (40 atoms, 2 steps) on 16 vCPUs (AMD EPYC).", "r²SCAN+rVV10 single point, 3 runs (20 atoms): from 11 s (4 k-points, cell with vacuum) to 14 s (16 k-points, cell with vacuum) on 4 vCPUs (AMD EPYC), summing to 38 s.", "r²SCAN+rVV10 single point (40 atoms, 16 k-points, cell with vacuum): 12 s on 16 vCPUs (AMD EPYC).", "r²SCAN+rVV10 single point with band energies (40 atoms, 16 k-points, bands at 8 k-points, cell with vacuum): 18 s on 16 vCPUs (AMD EPYC).", "r²SCAN+rVV10 single point with band energies (20 atoms, 32 k-points, bands at 1 k-point): 19 s on 4 vCPUs (AMD EPYC).", "HSE06 single point with band energies (20 atoms, 32 k-points, bands at 3 k-points): 70 s on 16 vCPUs (AMD EPYC).", "HSE06 single point (20 atoms, 4 k-points, cell with vacuum): 13 s on 16 vCPUs (AMD EPYC).", "Together these used 3.9 vCPU-hours."]}}